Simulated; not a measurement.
{"formula": "CeCu2Si2", "space_group": "I4/mmm", "property": "optical response and colour of a metal", "method": {"name": "r²SCAN", "program": "dft", "known_error": "In our tests on 21 metals, its reflectance near 633 nm missed the measured one by 4 percentage points in the median, but by 19 to 28 in copper, TiN and AuAl₂, and in an earlier test by 38 in VN."}, "notes": ["The spectrum is that of independent particles, without local fields or spin–orbit coupling. The free electrons' damping isn't calculated, but taken as 0.1 eV. The transitions between bands are smeared by 0.1 eV, and their lifetimes, which would smooth peaks and dips, are left out.", "A reflectance is a flat surface's at normal incidence, and the colour is that of its mirror reflection in daylight. They and ε are means over polarisations. The film is free-standing and has that mean ε, and the sunlight is AM1.5G. The sphere is far smaller than the wavelength, and a value for a range is a mean over photon energy.", "r²SCAN puts the filled d bands of Cu too high, so any transitions from them begin too low, in a true metal by some tenths of an eV. These are the figures of the magnetic order that is given, and can change much with that order. The plasma energy and colour can be far off if the moments are false. Correlation, which makes the electrons of a narrow f band heavier, is left out, so the real plasma energies are probably lower. r²SCAN misplaces the f levels of Ce, so the transitions from or to them are unreliable.", "The lowest plasmon is taken as the first energy at which ε₁ rises through zero with an ε₂ under 2, or under 5 if that zero is sharp. The strongest peak of energy loss can lie far higher. Over 8 eV ε₁ often grazes zero, so the plasmon can be many eV wide, and another zero could have counted. Its energy hasn't been tested against measurement.", "The remaining notes are on the crystal's structure and ground state.", "r²SCAN leaves the 4f electron of trivalent Ce at the Fermi level, which can make an insulator a metal. A partly filled 4f shell has several states in r²SCAN, and a calculation can end in one that is up to 0.1 eV per atom above the lowest.", "r²SCAN can give a metal moments that are too large, or that the real one lacks, and can choose the wrong order."], "values": {"unscreened_plasma_energy_of_free_electrons_eV": 2.65, "least_unscreened_plasma_energy_over_polarisations_eV": 2.38, "polarisation_of_plasmon_and_onset": "across c", "lowest_plasmon_eV": 15.52, "interband_onset_eV": null, "reflectance_percent": {"450 nm": 49, "550 nm": 51, "633 nm": 54, "650 nm": 54}, "permittivity_at_633_nm": {"ε1": 2.5, "ε2": 22}, "interband_ε2": {"0.5 eV": 60, "0.75 eV": 60, "1 eV": 30, "1.25 eV": 23, "1.5 eV": 21, "2 eV": 21, "3 eV": 13, "5 eV": 11}, "colour_CIELAB": {"L*": 77, "a*": 1, "b*": 2, "C*": 2}, "sunlight_absorbed_by_an_opaque_piece_percent": 46, "daylight_through_a_10_nm_film_percent": 24, "width_of_hyperbolic_range_eV": 0.0, "absorption_of_a_small_sphere_in_water_um2_per_um3": {"400 to 700 nm": 15, "700 to 1350 nm": 5.5}, "mean_interband_ε2_from_800_to_2500_nm": 40}, "structure": {"cell": {"a": 4.065, "c": 9.925}, "sites": [["Ce", "2a", 0, 0, 0], ["Cu", "4d", 0, 0.5, 0.25], ["Si", "4e", 0, 0, 0.3789]], "relaxed_in": "r²SCAN", "starting_structure": "a measured one from the Crystallography Open Database"}, "ground_state": {"method": "r²SCAN", "program": "dft", "energy_above_hull_meV_per_atom": 0, "magnetic_order": "antiferromagnetic"}, "notes_on_the_results": {"notes": ["The free electrons' plasma energy is 2.65 eV (2.7 across c and 2.5 along c). The plasmon is given for light polarised across c, where the crystal conducts best. That polarisation's ε₁ first rises through zero at 0.32 eV, but with an ε₂ of 50 that is too damped to count as a plasmon. The lowest zero that is sharp, or has little loss, is the plasmon at 15.52 eV.", "Up to 8 eV, the mean ε₂ of the transitions between bands has a local peak of 86 at 0.6 eV. For light polarised across c, the ε₂ of the transitions between bands is already over 1 at 0.3 eV, the lowest energy that is looked at, so no onset is given. A clear window, in which it stays under 1 just above the plasmon, is looked for only where the plasmon lies under 5 eV.", "The absorption of a small sphere of it in water has no strong, clear peak between 0.5 and 5 eV, but rises to 46 μm² per μm³ by 5 eV. The sphere's plasmon needs ε₁ near −3.5 and a small ε₂.", "From 1.97 eV to 2.81 eV, ε₁ is negative for one polarisation and positive for another, and that is the widest of several such stretches. But to count as hyperbolic it has to be larger in size than ε₂ in both, and no such range is 0.05 eV wide. Within that stretch it comes nearest at 2.51 eV, where ε is 1.3 + 18i across c and −1.3 + 15i along c."]}, "run_times": {"this_property": ["r²SCAN single point with independent-particle optics (10 atoms, 576 k-points, 74 empty bands, spin-polarised): 41 min on 16 vCPUs (AMD EPYC)."]}}